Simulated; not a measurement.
{"formula": "SrCaCuO3", "space_group": "C2/m", "property": "band gap", "method": {"name": "HSE06, without phonons or spin–orbit coupling", "program": "dft", "known_error": "In our tests on nine magnetic oxides of copper, HSE06's gap was always wider than the measured one, by 1.4 eV on average."}, "notes": ["Whether the gap is direct is judged in the zone of the magnetic cell, which is twice as large as the crystal's primitive cell and folds its bands.", "Excitations within a partly filled d shell can absorb light far below this gap.", "The remaining notes are on the crystal's structure and ground state.", "r²SCAN can choose the wrong magnetic order, or give one to a crystal that really has none."], "values": {"band_gap_eV": 3.15, "gap_type": "indirect", "least_direct_gap_eV": 3.49, "sizes_of_the_largest_moments_within_atomic_spheres_μB": {"Cu": 0.64}}, "structure": {"cell": {"a": 12.828, "b": 3.841, "c": 6.774, "beta": 105.24}, "sites": [["Sr", "4i", 0.1471, 0, 0.0754], ["Ca", "4i", 0.1492, 0, 0.5721], ["Cu", "4i", 0.4987, 0, 0.7318], ["O", "4i", 0.0008, 0, 0.2675], ["O", "4i", 0.3404, 0, 0.6593], ["O", "4i", 0.3445, 0, 0.184]], "relaxed_in": "r²SCAN", "starting_structure": "a calculated one from the Alexandria database"}, "ground_state": {"method": "r²SCAN", "program": "dft", "energy_above_hull_meV_per_atom": 8, "band_gap_eV": 1.14, "magnetic_order": "antiferromagnetic"}, "run_times": {"this_property": ["HSE06 single point with band energies (24 atoms, 3×3×3 k-mesh, bands at 11 k-points, spin-polarised): 1.7 min on 16 vCPUs (AMD EPYC)."]}}